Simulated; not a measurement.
{"material": "amorphous SiO₂/largely crystalline HfO₂ with an oxide layer of 75% Sc and 25% Ti", "family": "dipole layers between amorphous silica and largely crystalline hafnia", "design": {"dopant": "Ti", "codopant": "Sc", "share": 75}, "added_cations_1e14_per_cm2": {"Sc": 5.44, "Ti": 1.81}, "method": "Learned potentials made this structure. NEP89 quenched the two films, and PET-MAD relaxed them, and then, with every mass set to 25 u, melted the middle of the stack at 5000 K, held it at 3200 K for 4.5 ps, cooled it to 1400 K in 9 ps and then to 100 K, and relaxed it. r²SCAN at 500 eV (PAW, Γ point, dipole correction) then relaxed it for up to 12 steps, towards 0.12 eV/Å. Atoms tagged 0 stayed where the potentials put them, and those tagged 2 moved as one body. The undoped stacks' and crystalline oxides' values were calculated beforehand in the DFT code, with the same PAW files. A threshold shift is the vacuum step of a blank, which is the same stack with a layer of HfO₂, less this stack's.", "check_against_measurements": "This method missed its check: for six elements, differences between mean shifts were 0.32 V off, where 0.25 was allowed and predicting no change gives 0.44. That supports a large change's direction, and not its size. The other quantities are unchecked. Measured with Sc alone, in other stacks: −0.05 V for a whole film of its oxide, with fixed charge taken out (Adachi et al., ECS Transactions 11(4), 157, 2007). Measured with Ti alone, in other stacks: about +0.25 V for 1 nm of its oxide (Maeng et al., Applied Physics Letters 96, 082905, 2010).", "limits": "There is no silicon channel, gate metal or fixed charge, and the layer was put at the interface by hand. The potentials have no explicit long-range electrostatics. PET-MAD's energies favour large dipoles more than r²SCAN's do, so it probably exaggerates differences between layers. The slab's free faces can set its gap. The melt's height is fixed by an assumed volume for each oxide, which the added thickness mostly repeats.", "note": "This is one small glass. Its step scatters from glass to glass by 0.6 to 1.2 V, depending on the layer, so only the mean of many is a prediction. A state's shares are as the DFT code divides it among the atoms, and another division would give other shares.", "zero_of_the_shifts": "The blank only adds HfO₂ to HfO₂, which should shift nothing, yet its vacuum step lies 0.26 ± 0.05 V from that of the stack with no layer, for an unknown cause. So the zero of these shifts is unsure by about that much, and those from the blank were mostly more negative than the measured ones. This layer's mean shift is negative from the blank and positive from the stack with no layer, so the calculation doesn't show which way it moves a threshold.", "threshold_shift_of_all_cells_V": {"mean": -0.134, "standard_error": 0.06, "cells": 128, "mean_from_the_stack_with_no_layer": 0.131}, "r2SCAN": {"vacuum_step_hafnia_less_silica_eV": -1.369, "slab_gap_eV": 2.83, "highest_filled_state_shares": {"Si": 0.0, "O": 0.94, "Hf": 0.06, "Sc": 0.0, "Ti": 0.0}, "lowest_empty_state_shares": {"Si": 0.0, "O": 0.18, "Hf": 0.04, "Sc": 0.0, "Ti": 0.78}, "threshold_shift_V": 0.209, "largest_force_left_eV_per_angstrom": 0.099, "dopants": {"Sc": {"effective_coordination_number": 4.76, "oxygen_bond_angstrom": 2.071, "share_of_its_oxygens_on_Si": 0.67, "share_of_its_oxygens_on_Hf": 0.38}, "Ti": {"effective_coordination_number": 4.65, "oxygen_bond_angstrom": 1.899, "share_of_its_oxygens_on_Si": 0.2, "share_of_its_oxygens_on_Hf": 0.8}}, "Si_O_Si_bridges": 39, "oxygens_on_one_Si": 19, "O_O_bonds": 0}, "structure_from_the_learned_potentials": {"cell_angstrom": [10.5, 10.5, 29.0], "elements": "Si Si O O Si O Si O Si Si O O O O O O Si O O Si O O Si O O O O O Si O O O O Si O O Si Si O O Si O Si Si O O Si Si O O O O O O Si O O O O O O O Si O O Si O Si Si O O Si O O O O O O Hf O Hf O O O Hf O O O O O O O Hf O O Hf O O O Hf O Hf Hf Hf Hf O Hf O Hf Hf O Hf O O O O O Hf O O Hf Hf O O Hf Hf O O O O O O O O O Hf Hf O O O Hf O Hf Hf Sc O Sc Sc Sc O O O Ti O O O O Sc O Ti O O O Sc O", "tags": "010100001110000111011110010011111110011000011100010101100011100111101110222111122111211111221222111121221221211221212112212121111211122211211112111111111111111111111", "positions_angstrom": [[4.026, 0.804, 6.102], [8.145, 2.384, 12.326], [7.85, 9.579, 5.256], [7.52, 7.123, 9.737], [6.425, 9.243, 6.014], [7.815, 1.216, 8.47], [9.622, 6.257, 5.932], [5.628, 2.714, 8.75], [1.431, 4.677, 13.843], [4.005, 1.319, 10.635], [7.603, 0.222, 15.404], [0.784, 2.546, 5.411], [5.471, 4.987, 5.463], [0.204, 5.222, 5.231], [9.85, 6.064, 7.55], [4.676, 7.039, 9.002], [6.604, 1.702, 9.554], [1.799, 9.646, 9.117], [6.724, 6.075, 7.524], [6.226, 6.4, 9.018], [10.498, 4.553, 9.762], [4.349, 2.825, 11.099], [8.987, 0.294, 14.605], [9.876, 7.841, 5.584], [8.093, 5.905, 5.422], [8.017, 4.66, 18.61], [2.8, 4.302, 5.351], [1.184, 4.244, 7.424], [6.358, 6.453, 13.657], [5.419, 0.66, 10.059], [1.817, 6.314, 8.564], [2.658, 1.602, 9.618], [1.655, 0.805, 13.451], [4.762, 4.071, 9.13], [6.018, 4.957, 9.702], [3.598, 0.368, 7.636], [8.024, 10.09, 8.38], [3.174, 6.452, 9.46], [0.155, 5.74, 13.838], [4.524, 2.376, 5.946], [1.084, 0.961, 5.715], [5.212, 10.276, 5.63], [9.383, 9.387, 5.826], [8.758, 7.987, 10.313], [7.303, 2.928, 13.597], [3.472, 0.194, 11.679], [1.238, 4.073, 5.812], [2.177, 0.593, 8.424], [4.113, 4.438, 7.603], [5.204, 0.366, 14.386], [6.049, 7.687, 5.615], [3.545, 4.929, 10.027], [2.629, 0.649, 5.234], [8.362, 9.56, 9.884], [2.811, 8.562, 15.082], [6.734, 9.429, 7.616], [9.28, 9.691, 7.431], [1.032, 0.646, 7.302], [7.387, 2.171, 10.915], [10.011, 1.207, 15.448], [2.557, 7.52, 10.552], [10.432, 10.447, 5.133], [4.257, 4.004, 6.046], [4.94, 10.292, 17.308], [9.362, 3.439, 12.305], [1.334, 8.532, 10.172], [8.898, 8.173, 11.883], [0.467, 5.274, 8.444], [2.288, 10.098, 12.6], [6.739, 8.038, 14.003], [10.353, 7.878, 9.828], [6.55, 6.152, 5.929], [5.329, 9.836, 23.055], [7.795, 8.417, 21.712], [2.779, 9.96, 23.168], [6.408, 6.573, 19.539], [5.273, 5.977, 12.556], [10.491, 1.259, 21.086], [5.99, 9.313, 15.504], [10.302, 9.987, 23.211], [9.631, 1.413, 22.858], [2.947, 5.09, 14.31], [10.481, 8.288, 21.106], [2.993, 2.804, 16.056], [9.398, 4.75, 22.725], [8.761, 7.147, 15.758], [4.35, 8.284, 15.339], [5.894, 5.79, 15.078], [3.853, 10.233, 19.505], [10.45, 4.874, 21.023], [2.89, 6.617, 23.096], [7.819, 4.565, 21.541], [2.661, 9.772, 17.938], [0.394, 3.076, 23.005], [8.264, 6.442, 23.186], [6.55, 10.021, 21.485], [1.09, 8.425, 17.596], [1.272, 10.026, 19.525], [5.288, 4.829, 21.099], [1.501, 1.54, 15.315], [5.358, 1.361, 21.249], [5.986, 4.392, 19.207], [4.034, 8.299, 22.606], [1.724, 3.072, 21.479], [4.55, 4.449, 15.702], [2.547, 8.326, 21.192], [1.435, 10.023, 21.562], [8.379, 4.475, 16.044], [4.086, 1.113, 22.859], [5.207, 1.088, 18.912], [1.135, 6.556, 19.395], [9.456, 8.092, 22.763], [0.204, 6.502, 23.067], [5.263, 8.316, 20.971], [2.624, 4.864, 21.252], [2.37, 9.992, 15.826], [5.611, 1.803, 23.867], [2.458, 3.44, 17.869], [6.526, 10.064, 19.477], [8.481, 3.022, 23.567], [6.76, 6.391, 21.669], [10.082, 4.868, 18.942], [7.87, 0.932, 22.137], [9.601, 2.796, 18.202], [4.153, 5.0, 22.76], [7.63, 6.256, 17.074], [5.912, 2.706, 16.142], [6.523, 8.035, 17.191], [1.233, 3.124, 19.506], [3.31, 3.077, 22.93], [8.601, 0.934, 13.024], [9.189, 6.772, 18.465], [1.576, 1.299, 17.558], [5.382, 6.829, 23.043], [2.564, 1.208, 21.338], [1.517, 6.527, 21.498], [5.398, 8.38, 18.856], [3.524, 7.867, 18.171], [5.842, 4.356, 23.547], [2.068, 7.247, 15.726], [0.034, 1.216, 18.941], [4.18, 2.982, 18.847], [10.245, 8.401, 18.979], [6.671, 2.87, 22.627], [9.139, 7.477, 13.913], [1.126, 9.408, 11.583], [7.836, 3.027, 17.259], [3.953, 4.465, 12.388], [9.057, 4.437, 14.191], [4.673, 3.271, 13.91], [9.358, 10.162, 18.644], [7.889, 5.868, 13.362], [5.855, 2.01, 14.494], [0.929, 4.94, 17.46], [9.703, 9.489, 13.979], [1.806, 4.156, 12.302], [10.325, 1.298, 10.902], [9.705, 10.221, 11.804], [0.748, 3.395, 14.628], [2.054, 6.629, 17.463], [5.852, 4.962, 17.361], [3.349, 5.217, 17.277], [6.723, 2.497, 18.945], [0.446, 3.151, 11.076], [2.6, 8.805, 13.496]]}, "structure_after_r2SCAN": {"cell_angstrom": [10.5, 10.5, 29.0], "elements": "Si Si O O Si O Si O Si Si O O O O O O Si O O Si O O Si O O O O O Si O O O O Si O O Si Si O O Si O Si Si O O Si Si O O O O O O Si O O O O O O O Si O O Si O Si Si O O Si O O O O O O Hf O Hf O O O Hf O O O O O O O Hf O O Hf O O O Hf O Hf Hf Hf Hf O Hf O Hf Hf O Hf O O O O O Hf O O Hf Hf O O Hf Hf O O O O O O O O O Hf Hf O O O Hf O Hf Hf Sc O Sc Sc Sc O O O Ti O O O O Sc O Ti O O O Sc O", "tags": "010100001110000111011110010011111110011000011100010101100011100111101110222111122111211111221222111121221221211221212112212121111211122211211112111111111111111111111", "positions_angstrom": [[4.026, 0.804, 6.102], [7.935, 2.448, 12.317], [7.85, 9.579, 5.256], [7.466, 7.126, 9.736], [6.425, 9.243, 6.014], [7.815, 1.216, 8.47], [9.622, 6.257, 5.932], [5.628, 2.714, 8.75], [1.157, 4.822, 13.767], [3.957, 1.412, 10.55], [7.272, 0.286, 15.273], [0.784, 2.546, 5.411], [5.471, 4.987, 5.463], [0.204, 5.222, 5.231], [9.85, 6.064, 7.55], [4.638, 7.08, 8.969], [6.573, 1.698, 9.516], [1.808, 9.647, 9.096], [6.724, 6.075, 7.524], [6.173, 6.39, 9.003], [10.455, 4.582, 9.758], [4.295, 2.998, 10.828], [8.685, 0.373, 14.531], [9.876, 7.841, 5.584], [8.093, 5.905, 5.422], [7.485, 4.904, 18.531], [2.8, 4.302, 5.351], [1.184, 4.244, 7.424], [6.081, 6.589, 13.609], [5.363, 0.683, 10.076], [1.774, 6.36, 8.543], [2.605, 1.65, 9.57], [1.376, 0.984, 13.341], [4.684, 4.023, 9.219], [5.938, 4.973, 9.722], [3.598, 0.368, 7.636], [8.024, 10.09, 8.38], [3.131, 6.527, 9.434], [-0.12, 5.871, 13.75], [4.524, 2.376, 5.946], [1.084, 0.961, 5.715], [5.212, 10.276, 5.63], [9.383, 9.387, 5.826], [8.705, 7.983, 10.307], [7.034, 2.982, 13.551], [3.362, 0.449, 11.71], [1.238, 4.073, 5.812], [2.177, 0.593, 8.424], [4.113, 4.438, 7.603], [4.824, 0.497, 14.292], [6.049, 7.687, 5.615], [3.454, 5.029, 10.027], [2.629, 0.649, 5.234], [8.319, 9.566, 9.888], [2.462, 8.746, 15.025], [6.734, 9.429, 7.616], [9.28, 9.691, 7.431], [1.032, 0.646, 7.302], [7.284, 2.233, 10.874], [9.672, 1.36, 15.329], [2.5, 7.574, 10.547], [10.432, 10.447, 5.133], [4.257, 4.004, 6.046], [4.573, 10.446, 17.172], [9.147, 3.505, 12.32], [1.274, 8.579, 10.163], [8.831, 8.194, 11.874], [0.467, 5.274, 8.444], [2.124, 10.309, 12.534], [6.316, 8.188, 13.913], [10.304, 7.901, 9.831], [6.55, 6.152, 5.929], [4.607, 10.087, 22.932], [7.073, 8.668, 21.589], [2.057, 10.21, 23.045], [5.775, 6.788, 19.443], [5.02, 6.08, 12.498], [9.773, 1.516, 20.936], [5.627, 9.44, 15.412], [9.58, 10.238, 23.088], [8.909, 1.664, 22.735], [2.65, 5.289, 14.249], [9.747, 8.517, 20.96], [2.635, 2.978, 15.994], [8.676, 5.001, 22.602], [8.367, 7.304, 15.665], [3.964, 8.408, 15.368], [5.594, 5.925, 15.034], [3.235, 10.602, 19.301], [9.746, 5.099, 20.889], [2.168, 6.868, 22.973], [7.097, 4.816, 21.418], [2.04, 9.99, 17.854], [-0.328, 3.327, 22.882], [7.542, 6.693, 23.063], [5.828, 10.272, 21.362], [0.516, 8.61, 17.459], [0.627, 10.245, 19.399], [4.573, 5.081, 20.976], [1.149, 1.7, 15.223], [4.636, 1.612, 21.126], [5.439, 4.606, 19.165], [3.312, 8.55, 22.484], [1.002, 3.323, 21.356], [4.144, 4.59, 15.615], [1.825, 8.577, 21.069], [0.713, 10.274, 21.439], [7.952, 4.622, 15.946], [3.364, 1.364, 22.736], [4.686, 1.322, 18.686], [0.526, 6.772, 19.272], [8.734, 8.343, 22.64], [-0.518, 6.753, 22.944], [4.539, 8.577, 20.815], [1.902, 5.115, 21.128], [1.97, 10.177, 15.745], [4.889, 2.054, 23.744], [1.958, 3.681, 17.755], [5.92, 10.29, 19.369], [7.759, 3.273, 23.444], [6.038, 6.642, 21.546], [9.548, 5.103, 18.797], [7.148, 1.183, 22.014], [9.049, 3.031, 18.049], [3.431, 5.251, 22.638], [7.137, 6.412, 16.885], [5.489, 2.738, 16.09], [6.07, 8.182, 17.101], [0.656, 3.384, 19.35], [2.588, 3.328, 22.807], [8.365, 0.98, 12.948], [8.636, 6.988, 18.307], [1.064, 1.528, 17.438], [4.66, 7.08, 22.92], [1.842, 1.459, 21.215], [0.795, 6.778, 21.375], [4.857, 8.605, 18.697], [2.96, 8.117, 18.065], [5.12, 4.606, 23.424], [1.589, 7.478, 15.584], [-0.555, 1.45, 18.781], [3.662, 3.257, 18.728], [9.629, 8.637, 18.81], [5.949, 3.121, 22.504], [9.005, 7.55, 13.88], [1.03, 9.549, 11.501], [7.246, 3.284, 17.218], [3.714, 4.627, 12.262], [8.755, 4.542, 14.155], [4.366, 3.411, 13.797], [8.791, 10.405, 18.387], [7.62, 6.016, 13.334], [5.511, 2.114, 14.408], [0.436, 5.186, 17.308], [9.47, 9.579, 13.965], [1.582, 4.248, 12.267], [10.149, 1.344, 10.863], [9.559, 10.277, 11.786], [0.453, 3.566, 14.568], [1.527, 6.846, 17.326], [5.411, 5.002, 17.252], [2.874, 5.445, 17.147], [6.198, 2.718, 18.959], [0.232, 3.185, 11.091], [2.418, 9.019, 13.436]]}, "run_times": ["melt and quench of 2 cells with the learned potential PET-MAD, 64 runs (165 atoms): 2,443 to 5,454 s each on 4 vCPUs (AMD EPYC, Intel Xeon).", "r²SCAN relaxation, 128 runs (165 atoms): 82 to 1,142 s each on 16 vCPUs (AMD EPYC, Intel Xeon).", "HSE06 single point, 4 runs (165 atoms): 401 to 666 s each on 16 vCPUs (AMD EPYC)."]}